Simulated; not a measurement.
{"series": "CCHC(O)CHCC*, on the clean faces of conductors", "what_changes": "the face", "about": "These values are gathered from the members' own records, and the series may have further members that aren't given here. A pair of members is compared in the methods that have both. The methods disagree on it if two put it in opposite orders, each by more than any stated margin, and it's otherwise too close to tell if one is within that margin. Signs are counted likewise. A percentage is null where the mean size is within the margin. Agreement between methods doesn't show that they're right.", "quantities": [{"quantity": "the energy of 6 CH4(g) + H2O(g) → CCHC(O)CHCC* + 12 H2(g), in eV", "methods_and_checks": ["Plane-wave PAW DFT. rev-vdW-DF2 made the structures and vibrations, from starts that learned potentials proposed, and r²SCAN+rVV10, optB88-vdW and RPBE are single points on those structures. optB88-vdW is close kin to rev-vdW-DF2, so their agreement shows little, and RPBE has no dispersion, so it binds large fragments too weakly. A star marks what is adsorbed. Each fragment is alone in its cell on a clean face, where a film that grows is crowded and rough. Energies are electronic, with no zero-point energy unless they say so. Against 9 binding energies of H, O and small molecules on Ru, Rh and Ir, derived from measurements, the mean absolute error was 0.33 eV (29% of the mean size) in rev-vdW-DF2, 0.49 (43%) in r²SCAN+rVV10, 0.33 (29%) in optB88-vdW and 0.29 (25%) in RPBE. In rev-vdW-DF2, all of them were too strong. RPBE's error is mostly that of NH₃ and two alkanes, which it binds too weakly or not at all. In rev-vdW-DF2, 7 differences between them of over 0.2 eV (0.61 on average) were 25% off, and 100% had the right sign. So rev-vdW-DF2 missed our pass mark (0.2 eV and 25%, with differences under 50% off and 85% right in sign). Trends between faces are barely tested. No measured case had a halogen, a precursor or a large ligand, or was on Mo or a compound."], "members": [{"member": "Mo(110)", "rev-vdW-DF2": 4.86, "r²SCAN+rVV10": 5.52, "optB88-vdW": 4.96, "RPBE": 7.24}, {"member": "Rh(211)", "rev-vdW-DF2": 6.75, "r²SCAN+rVV10": 7.44, "optB88-vdW": 6.9, "RPBE": 9.0}], "agreement": {"margin": 0.05, "all methods but RPBE": {"on_each_member's_sign": {"agree": 2, "disagree": 0}, "on_each_pair's_order": {"agree": 1, "disagree": 0}}, "all methods": {"on_each_member's_sign": {"agree": 2, "disagree": 0}, "on_each_pair's_order": {"agree": 1, "disagree": 0}}, "r²SCAN+rVV10 against rev-vdW-DF2": {"on_each_member's_sign": {"agree": 2, "disagree": 0}, "on_each_pair's_order": {"agree": 1, "disagree": 0}, "mean_difference": 0.675, "mean_absolute_difference_as_percent_of_the_mean_size": 11.6, "mean_absolute_difference_in_changes_between_members_as_percent_of_their_mean_size": 1.6}, "optB88-vdW against rev-vdW-DF2": {"on_each_member's_sign": {"agree": 2, "disagree": 0}, "on_each_pair's_order": {"agree": 1, "disagree": 0}, "mean_difference": 0.125, "mean_absolute_difference_as_percent_of_the_mean_size": 2.2, "mean_absolute_difference_in_changes_between_members_as_percent_of_their_mean_size": 2.6}, "RPBE against rev-vdW-DF2": {"on_each_member's_sign": {"agree": 2, "disagree": 0}, "on_each_pair's_order": {"agree": 1, "disagree": 0}, "mean_difference": 2.31, "mean_absolute_difference_as_percent_of_the_mean_size": 39.9, "mean_absolute_difference_in_changes_between_members_as_percent_of_their_mean_size": 6.9}}}]}